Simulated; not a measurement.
{"formula": "Ru(NH3)2(NO)Cl3", "space_group": "P2_1/c", "property": "refractive index and optical absorption", "method": {"name": "r²SCAN+rVV10 by independent particles, moved to HSE06's gap, without excitons, local fields, phonons or spin–orbit coupling", "program": "dft", "known_error": "In our tests on three crystals of molecules or rare-gas atoms the refractive index was 6 to 9% too high, partly because their relaxed cells are denser than the measured ones."}, "notes": ["If this gap lies between the filled and the empty d levels of Ru, excitations within that shell can absorb light far below it.", "The onsets rest on HSE06's gap, which is too narrow in such crystals, and leave out excitons, which lower a real edge and so take back much of that error, or reverse it. In our two tests, that gap lay 0.3 and 0.4 eV above the measured edge of absorption.", "The remaining notes are on the crystal's structure and ground state.", "In a crystal of molecules, the gap in r²SCAN+rVV10 was typically 35 to 45% narrower than by G₀W₀ in our tests."], "values": {"refractive_index_at_long_wavelengths": 1.95, "electronic_permittivity": 3.78, "refractive_index_at_589_nm": 2.02, "refractive_index_at_589_nm_by_polarisation": {"at 14° from c": 1.81, "along b": 2.11, "at 16° from a": 2.12}, "birefringence_at_long_wavelengths": 0.256, "birefringence_at_589_nm": 0.306, "abbe_number": 18, "onset_of_direct_absorption_at_1_per_μm_eV": 3.66, "onset_above_band_gap_eV": 0.21, "onset_of_direct_absorption_at_10_per_μm_eV": 4.37, "direct_absorption_at_589_nm_per_μm": 0, "efficiency_of_an_ideal_solar_cell_0.5_μm_thick_by_direct_absorption_percent": 0.7}, "structure": {"cell": {"a": 6.633, "b": 11.157, "c": 11.005, "beta": 119.87}, "sites": [["Ru", "4e", 0.1896, 0.2417, 0.3435], ["O", "4e", 0.4653, 0.5774, 0.5938], ["N", "4e", 0.0369, 0.6937, 0.8587], ["N", "4e", 0.332, 0.1129, 0.2676], ["N", "4e", 0.3997, 0.1517, 0.8778], ["H", "4e", 0.003, 0.1074, 0.6301], ["H", "4e", 0.0349, 0.7449, 0.9354], ["H", "4e", 0.2013, 0.6931, 0.8723], ["H", "4e", 0.2064, 0.0545, 0.201], ["H", "4e", 0.4568, 0.0631, 0.3474], ["H", "4e", 0.4031, 0.1519, 0.2137], ["Cl", "4e", -0.001, 0.1243, 0.9214], ["Cl", "4e", 0.1072, 0.6013, 0.2029], ["Cl", "4e", 0.4136, 0.1548, 0.574]], "relaxed_in": "r²SCAN+rVV10", "starting_structure": "a calculated one from the Materials Project"}, "ground_state": {"method": "r²SCAN+rVV10", "program": "dft", "energy_above_hull_meV_per_atom": 63, "magnetic_order": "none"}, "notes_on_the_results": {"notes": ["Every transition is moved up by 1.19 eV, which makes the least direct gap 3.46 eV, as in HSE06. That is also its band gap, to within 0.02 eV.", "The transition across r²SCAN+rVV10's least direct gap, at Γ, is forbidden or nearly so: its Kane energy 2|p|²/m is under 0.01 eV. The first transition at that point whose mean Kane energy is 1 eV or more lies 1.11 eV higher.", "The polarisations' onsets lie close together: their spread, from where one reaches 1 per μm to where all do, is 0.07 eV.", "Up to 10 eV, the mean ε₂, smoothed by 0.1 eV, has peaks of 0.25 at 3.8 eV, 6.1 at 4.6 eV, 3.2 at 6.3 eV and 4.3 at 7.1 eV."]}, "run_times": {"this_property": ["HSE06 single point with band energies (56 atoms, 12 k-points, bands at 7 k-points): 62 s on 32 vCPUs (Intel Xeon).", "r²SCAN+rVV10 single point with independent-particle optics (56 atoms, 24 k-points, 304 bands, k·p interpolation between the k-points): 95 s on 16 vCPUs (Intel Xeon).", "r²SCAN+rVV10 single point with independent-particle optics (56 atoms, 24 k-points, 1 k-point for the optics, 97 empty bands): 19 s on 16 vCPUs (AMD EPYC).", "Together these used 63 vCPU-minutes."]}}